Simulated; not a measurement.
{"material": "amorphous Lu₀.₇Hf₀.₃O₁.₆₅ on Si", "family": "amorphous insulators on silicon, germanium and other cubic channels", "design": {"channel": "Si", "host": "Lu", "guest": "Hf", "share": 0.3, "nitrogen": 0}, "what": "one periodic stack of partly crystallised Lu₀.₇Hf₀.₃O₁.₆₅ and Si(001), with two interfaces", "formula": "Hf12Lu28O82Si88", "method": "A stack is periodic, with two abrupt interfaces on Si(001), and has no native oxide, interlayer, hydrogen or fixed charge. The insulator has just enough extra anions to take the electrons of the faces' cut bonds. The insulator was melted and quenched between the faces by the learned potential PET-MAD, with every mass set to 25 u, under restraints that keep the channel whole, its back bonds free of anions, the anions apart and the film unpolarised. Then r²SCAN relaxed it for up to about eight steps at one k-point, with the channel's inner planes held, and lined up the two sides by the potentials at their atoms. The insulator's edges are medians over 6 cells of the glass alone, which PET-MAD quenched and r²SCAN relaxed. They are from PBE0 with 1/ε∞ of exact exchange, in one snapshot of PET-MAD's zero-point and 300 K vibrations. The channel's edges are HSE06's at r²SCAN's lattice, with the valence edge raised as spin–orbit coupling raises r²SCAN's. The code is our DFT code, but for the channel's lattice and spin–orbit shift and the glass's ε∞, which are VASP's.", "check_against_measurements": {"summary": "This method failed its check, against internal photoemission from one group on 12 channels and photoemission from seven groups on silicon. Between channels, a change in the insulator's conduction edge over the channel's valence edge was 0.68 eV off (root mean square), where 0.5 was allowed and predicting no change gives 0.70. A change of insulator was 0.69 eV off for electrons, against 0.64, and 0.87 for holes, against 0.92. Without silica, both were about twice as far off as predicting no change. Against internal photoemission, the conduction edges of insulators other than silica lay 0.5 eV too low on silicon, on average, and 0.5 eV too high on germanium. Barriers for holes were 0.7 eV too high on average, and Al₂O₃'s and HfO₂'s on silicon 0.9 to 2.3 eV too high. Nine of the alloy channels weren't compared, SiGe among them. The channel's gap, which the barrier for electrons subtracts, is unchecked, as are the density, the permittivity and the bonds.", "properties": {}}, "caveats": ["The potential feels no long-range field, and it sets where the ions near the interface end up, and so the interface's dipole. Melting eight pairs again in r²SCAN moved their mean barriers by up to 0.7 eV, and the standard errors leave that out.", "A stack has a gap if r²SCAN gives it over 0.3 eV at its one k-point. The others are averaged in, and the mean is unsound if they are the majority.", "By our own rule, a cell is partly crystallised if its cations' strongest Bragg peak is over half a perfect crystal's. Glassy ones have 0.15 to 0.4 of it, and some lie between.", "The hybrid's gaps of these glasses can miss those of real films by about 2 eV either way. Silica's is 9.9 eV against a measured 8.9 (Afanas'ev and Stesmans, 2000)."], "against_photoemission": "This very pair wasn't compared. In the check's Lu₂O₃ on Si, the insulator's conduction edge over the channel's valence edge is 0.32 eV below one group's measured value, and the barrier for holes is 0.57 eV above what follows from that group's gap of the insulator. This design may miss by another amount.", "this_stack": {"electron_barrier_ev": 1.32, "hole_barrier_ev": 3.358, "r2scan_gap_at_one_k_point_ev": 1.275}, "mean_of_all_stacks": {"electron_barrier_ev": 1.542, "hole_barrier_ev": 3.132, "percent_with_a_gap": 100.0}, "partly_crystallised": true, "strongest_bragg_peak_of_the_cations": 0.517, "mean_atom_of_the_channel_faces": {"bonds_to_insulator_anions": 2.0, "bonds_to_insulator_cations": 0.0, "bonds_along_the_face": 0.0, "share_with_under_four_bonds": 0.0}, "largest_force_left_ev_angstrom": 0.125, "quench_ps": 13.8, "structure_from_learned_potential": {"lattice_angstrom": [[10.88, 0.0, 0.0], [0.0, 10.88, 0.0], [0.0, 0.0, 30.035]], "sites_fractional": [["Si", 0.0342, 0.0217, 0.4489], ["Si", 0.2392, 0.2375, 0.4475], ["Si", 0.0297, 0.5218, 0.4573], ["Si", 0.2201, 0.7509, 0.4515], ["Si", 0.5244, 0.0122, 0.4536], ["Si", 0.7133, 0.2479, 0.4575], ["Si", 0.5119, 0.5555, 0.4604], ["Si", 0.7367, 0.745, 0.4517], ["Si", 0.1267, 0.3817, 0.407], ["Si", 0.3797, 0.1203, 0.4078], ["Si", 0.1219, 0.88, 0.4015], ["Si", 0.3725, 0.642, 0.4089], ["Si", 0.6099, 0.3913, 0.4135], ["Si", 0.8739, 0.1378, 0.4132], ["Si", 0.6282, 0.8782, 0.405], ["Si", 0.8801, 0.6253, 0.4115], ["Si", 0.9991, 0.2539, 0.3635], ["Si", 0.256, 0.0016, 0.3606], ["Si", 0.9952, 0.7474, 0.3616], ["Si", 0.2555, 0.5054, 0.3631], ["Si", 0.5008, 0.2548, 0.3642], ["Si", 0.7567, 0.0066, 0.3636], ["Si", 0.5005, 0.7548, 0.3614], ["Si", 0.7507, 0.4996, 0.3656], ["Si", 0.125, 0.125, 0.317], ["Si", 0.375, 0.375, 0.317], ["Si", 0.125, 0.625, 0.317], ["Si", 0.375, 0.875, 0.317], ["Si", 0.625, 0.125, 0.317], ["Si", 0.875, 0.375, 0.317], ["Si", 0.625, 0.625, 0.317], ["Si", 0.875, 0.875, 0.317], ["Si", 0.0, 0.0, 0.2717], ["Si", 0.25, 0.25, 0.2717], ["Si", 0.0, 0.5, 0.2717], ["Si", 0.25, 0.75, 0.2717], ["Si", 0.5, 0.0, 0.2717], ["Si", 0.75, 0.25, 0.2717], ["Si", 0.5, 0.5, 0.2717], ["Si", 0.75, 0.75, 0.2717], ["Si", 0.125, 0.375, 0.2264], ["Si", 0.375, 0.125, 0.2264], ["Si", 0.125, 0.875, 0.2264], ["Si", 0.375, 0.625, 0.2264], ["Si", 0.625, 0.375, 0.2264], ["Si", 0.875, 0.125, 0.2264], ["Si", 0.625, 0.875, 0.2264], ["Si", 0.875, 0.625, 0.2264], ["Si", 0.0, 0.25, 0.1811], ["Si", 0.25, 0.0, 0.1811], ["Si", 0.0, 0.75, 0.1811], ["Si", 0.25, 0.5, 0.1811], ["Si", 0.5, 0.25, 0.1811], ["Si", 0.75, 0.0, 0.1811], ["Si", 0.5, 0.75, 0.1811], ["Si", 0.75, 0.5, 0.1811], ["Si", 0.125, 0.125, 0.1358], ["Si", 0.375, 0.375, 0.1358], ["Si", 0.125, 0.625, 0.1358], ["Si", 0.375, 0.875, 0.1358], ["Si", 0.625, 0.125, 0.1358], ["Si", 0.875, 0.375, 0.1358], ["Si", 0.625, 0.625, 0.1358], ["Si", 0.875, 0.875, 0.1358], ["Si", 0.0029, 0.9923, 0.0907], ["Si", 0.2514, 0.2478, 0.0884], ["Si", 0.9978, 0.4957, 0.0904], ["Si", 0.2556, 0.7496, 0.0902], ["Si", 0.5028, 0.9926, 0.0877], ["Si", 0.7541, 0.2465, 0.0893], ["Si", 0.5034, 0.4947, 0.0892], ["Si", 0.7509, 0.7511, 0.0886], ["Si", 0.1126, 0.3646, 0.0435], ["Si", 0.3786, 0.1192, 0.0425], ["Si", 0.1261, 0.8672, 0.0442], ["Si", 0.38, 0.6242, 0.0445], ["Si", 0.6286, 0.3675, 0.0425], ["Si", 0.8743, 0.1085, 0.045], ["Si", 0.6241, 0.8629, 0.0379], ["Si", 0.8759, 0.6219, 0.0448], ["Si", 0.0091, 0.209, 0.9969], ["Si", 0.2321, 0.009, 0.9993], ["Si", 0.0263, 0.7171, 0.9993], ["Si", 0.2294, 0.5126, 0.0067], ["Si", 0.5275, 0.2187, 0.9962], ["Si", 0.7359, 0.0078, 0.9945], ["Si", 0.5241, 0.7097, 0.9904], ["Si", 0.7396, 0.511, 0.9985], ["Lu", 0.9366, 0.5259, 0.5742], ["O", 0.6438, 0.1193, 0.5999], ["O", 0.9705, 0.7699, 0.953], ["O", 0.8997, 0.3145, 0.5847], ["Lu", 0.1937, 0.0161, 0.542], ["O", 0.8338, 0.9712, 0.8526], ["O", 0.9065, 0.2691, 0.8615], ["O", 0.538, 0.8227, 0.8505], ["O", 0.8629, 0.0921, 0.6713], ["O", 0.2695, 0.7059, 0.6035], ["O", 0.2596, 0.6933, 0.8804], ["Hf", 0.9615, 0.4582, 0.7335], ["O", 0.2154, 0.4868, 0.8212], ["O", 0.9076, 0.4257, 0.7952], ["Lu", 0.2288, 0.8754, 0.7499], ["O", 0.1316, 0.4612, 0.7004], ["Hf", 0.4544, 0.0392, 0.7169], ["O", 0.1333, 0.1324, 0.4657], ["Lu", 0.6699, 0.0363, 0.5388], ["O", 0.8933, 0.3141, 0.7013], ["O", 0.1377, 0.6276, 0.4716], ["O", 0.8666, 0.076, 0.5366], ["O", 0.299, 0.4491, 0.9664], ["Hf", 0.8771, 0.829, 0.902], ["O", 0.685, 0.4347, 0.8649], ["Hf", 0.3968, 0.4679, 0.8118], ["O", 0.9729, 0.7231, 0.5665], ["O", 0.7553, 0.5307, 0.6002], ["O", 0.646, 0.333, 0.6587], ["O", 0.539, 0.5838, 0.8079], ["Lu", 0.7249, 0.9487, 0.6461], ["O", 0.4864, 0.3248, 0.5818], ["Hf", 0.1379, 0.6714, 0.8316], ["O", 0.4223, 0.8471, 0.7266], ["Lu", 0.2324, 0.2745, 0.7028], ["Lu", 0.6816, 0.344, 0.5885], ["O", 0.2612, 0.8127, 0.4988], ["O", 0.1837, 0.7592, 0.6934], ["O", 0.7571, 0.8972, 0.5786], ["Lu", 0.945, 0.2517, 0.5203], ["O", 0.7994, 0.824, 0.4912], ["O", 0.8742, 0.8063, 0.6693], ["O", 0.3032, 0.6863, 0.7811], ["Lu", 0.652, 0.962, 0.8207], ["O", 0.257, 0.34, 0.6342], ["O", 0.2802, 0.0664, 0.7454], ["Lu", 0.4079, 0.7832, 0.6557], ["O", 0.0154, 0.0196, 0.8959], ["O", 0.6296, 0.6038, 0.9791], ["O", 0.0449, 0.5403, 0.8727], ["Lu", 0.7538, 0.304, 0.8104], ["O", 0.8202, 0.1556, 0.764], ["Hf", 0.9811, 0.135, 0.7275], ["O", 0.7904, 0.9713, 0.9437], ["O", 0.3381, 0.1099, 0.5711], ["Lu", 0.1901, 0.1202, 0.9073], ["O", 0.4066, 0.9806, 0.6539], ["Lu", 0.4617, 0.1585, 0.6222], ["Lu", 0.3674, 0.8545, 0.8958], ["Hf", 0.7263, 0.2223, 0.7044], ["O", 0.6377, 0.1183, 0.983], ["O", 0.202, 0.4876, 0.5647], ["O", 0.0395, 0.5775, 0.6315], ["O", 0.7722, 0.6839, 0.8904], ["Lu", 0.2982, 0.3056, 0.5592], ["O", 0.3002, 0.2997, 0.4896], ["Lu", 0.0563, 0.7766, 0.6317], ["O", 0.628, 0.0656, 0.6947], ["O", 0.484, 0.7461, 0.9396], ["O", 0.4377, 0.2926, 0.8247], ["O", 0.4785, 0.2644, 0.949], ["Lu", 0.859, 0.4973, 0.8912], ["O", 0.9774, 0.4567, 0.5026], ["Lu", 0.8965, 0.7719, 0.7408], ["O", 0.988, 0.7871, 0.8493], ["Lu", 0.9934, 0.1457, 0.616], ["O", 0.348, 0.5789, 0.6749], ["O", 0.6031, 0.7908, 0.6476], ["O", 0.3494, 0.0431, 0.8739], ["O", 0.6396, 0.3306, 0.7494], ["O", 0.1298, 0.6134, 0.9837], ["Hf", 0.9097, 0.8821, 0.542], ["O", 0.2738, 0.9567, 0.951], ["Hf", 0.2349, 0.5948, 0.7299], ["O", 0.0607, 0.6434, 0.7637], ["Hf", 0.0326, 0.9704, 0.8287], ["O", 0.1009, 0.1476, 0.6751], ["O", 0.0115, 0.9578, 0.7575], ["O", 0.5093, 0.9594, 0.5029], ["Lu", 0.3435, 0.1245, 0.8123], ["O", 0.4382, 0.5494, 0.5067], ["Lu", 0.7289, 0.6423, 0.659], ["O", 0.1326, 0.1218, 0.982], ["O", 0.3492, 0.4349, 0.7458], ["Hf", 0.2126, 0.5181, 0.6313], ["Lu", 0.2369, 0.493, 0.9043], ["O", 0.5094, 0.0459, 0.7834], ["O", 0.6299, 0.1224, 0.4655], ["Lu", 0.5131, 0.421, 0.7034], ["Lu", 0.2889, 0.6419, 0.5362], ["O", 0.4234, 0.2198, 0.6928], ["O", 0.7219, 0.8257, 0.7701], ["O", 0.0361, 0.944, 0.4953], ["O", 0.4311, 0.4865, 0.8801], ["O", 0.0846, 0.2708, 0.7566], ["Lu", 0.5412, 0.3084, 0.8869], ["O", 0.6816, 0.1655, 0.8655], ["O", 0.6341, 0.6428, 0.4678], ["O", 0.5882, 0.6007, 0.708], ["O", 0.8512, 0.5925, 0.7148], ["O", 0.9315, 0.2168, 0.9505], ["Lu", 0.5778, 0.6345, 0.8776], ["Lu", 0.5529, 0.725, 0.761], ["O", 0.7443, 0.2911, 0.5084], ["O", 0.0537, 0.9521, 0.5908], ["O", 0.107, 0.1891, 0.5566], ["O", 0.8154, 0.4618, 0.9563], ["Lu", 0.0758, 0.3302, 0.8298], ["Hf", 0.8489, 0.1282, 0.8987], ["O", 0.1363, 0.1251, 0.8297], ["O", 0.1855, 0.8716, 0.8191], ["O", 0.1878, 0.3063, 0.889]]}, "structure_after_r2scan": {"lattice_angstrom": [[10.88, 0.0, 0.0], [0.0, 10.88, 0.0], [0.0, 0.0, 30.035]], "sites_fractional": [["Si", 0.0323, 0.024, 0.4488], ["Si", 0.2372, 0.2388, 0.448], ["Si", 0.0288, 0.5236, 0.4571], ["Si", 0.2187, 0.7546, 0.4512], ["Si", 0.5229, 0.014, 0.4541], ["Si", 0.7128, 0.2488, 0.4582], ["Si", 0.5094, 0.5575, 0.4611], ["Si", 0.7334, 0.746, 0.4526], ["Si", 0.1257, 0.3829, 0.4073], ["Si", 0.3782, 0.122, 0.4085], ["Si", 0.1195, 0.8823, 0.4011], ["Si", 0.3717, 0.6441, 0.4095], ["Si", 0.608, 0.3925, 0.4146], ["Si", 0.8723, 0.1398, 0.4136], ["Si", 0.6263, 0.8793, 0.4057], ["Si", 0.8779, 0.627, 0.4124], ["Si", 0.9995, 0.2541, 0.3634], ["Si", 0.2564, 0.0021, 0.3606], ["Si", 0.9943, 0.7467, 0.3616], ["Si", 0.2554, 0.5062, 0.3632], ["Si", 0.5009, 0.2549, 0.3643], ["Si", 0.7556, 0.0062, 0.3637], ["Si", 0.5004, 0.7551, 0.3613], ["Si", 0.7498, 0.4999, 0.3658], ["Si", 0.125, 0.125, 0.317], ["Si", 0.375, 0.375, 0.317], ["Si", 0.125, 0.625, 0.317], ["Si", 0.375, 0.875, 0.317], ["Si", 0.625, 0.125, 0.317], ["Si", 0.875, 0.375, 0.317], ["Si", 0.625, 0.625, 0.317], ["Si", 0.875, 0.875, 0.317], ["Si", 0.0, 0.0, 0.2717], ["Si", 0.25, 0.25, 0.2717], ["Si", 0.0, 0.5, 0.2717], ["Si", 0.25, 0.75, 0.2717], ["Si", 0.5, 0.0, 0.2717], ["Si", 0.75, 0.25, 0.2717], ["Si", 0.5, 0.5, 0.2717], ["Si", 0.75, 0.75, 0.2717], ["Si", 0.125, 0.375, 0.2264], ["Si", 0.375, 0.125, 0.2264], ["Si", 0.125, 0.875, 0.2264], ["Si", 0.375, 0.625, 0.2264], ["Si", 0.625, 0.375, 0.2264], ["Si", 0.875, 0.125, 0.2264], ["Si", 0.625, 0.875, 0.2264], ["Si", 0.875, 0.625, 0.2264], ["Si", 0.0, 0.25, 0.1811], ["Si", 0.25, 0.0, 0.1811], ["Si", 0.0, 0.75, 0.1811], ["Si", 0.25, 0.5, 0.1811], ["Si", 0.5, 0.25, 0.1811], ["Si", 0.75, 0.0, 0.1811], ["Si", 0.5, 0.75, 0.1811], ["Si", 0.75, 0.5, 0.1811], ["Si", 0.125, 0.125, 0.1358], ["Si", 0.375, 0.375, 0.1358], ["Si", 0.125, 0.625, 0.1358], ["Si", 0.375, 0.875, 0.1358], ["Si", 0.625, 0.125, 0.1358], ["Si", 0.875, 0.375, 0.1358], ["Si", 0.625, 0.625, 0.1358], ["Si", 0.875, 0.875, 0.1358], ["Si", 0.0028, 0.9925, 0.0912], ["Si", 0.2508, 0.248, 0.0889], ["Si", 0.9979, 0.4956, 0.0907], ["Si", 0.2552, 0.7502, 0.0906], ["Si", 0.5025, 0.9934, 0.088], ["Si", 0.7533, 0.2468, 0.0897], ["Si", 0.5031, 0.4954, 0.0897], ["Si", 0.7509, 0.7509, 0.0891], ["Si", 0.1123, 0.3646, 0.044], ["Si", 0.3779, 0.1205, 0.043], ["Si", 0.1254, 0.8679, 0.0446], ["Si", 0.3789, 0.6245, 0.0453], ["Si", 0.6271, 0.3677, 0.0431], ["Si", 0.8736, 0.1085, 0.046], ["Si", 0.6234, 0.8635, 0.0386], ["Si", 0.8753, 0.6219, 0.0454], ["Si", 0.0086, 0.2089, 0.9986], ["Si", 0.2318, 0.01, 0.0006], ["Si", 0.0249, 0.7182, 0.0004], ["Si", 0.2288, 0.5132, 0.008], ["Si", 0.5265, 0.2199, 0.9973], ["Si", 0.735, 0.0093, 0.9959], ["Si", 0.5224, 0.7104, 0.9925], ["Si", 0.7384, 0.5111, 0.0], ["Lu", 0.9406, 0.5242, 0.5741], ["O", 0.645, 0.1178, 0.5997], ["O", 0.9684, 0.7714, 0.954], ["O", 0.9005, 0.315, 0.5844], ["Lu", 0.1941, 0.0184, 0.5409], ["O", 0.8336, 0.9723, 0.8536], ["O", 0.9043, 0.2768, 0.8642], ["O", 0.5407, 0.8279, 0.8541], ["O", 0.8616, 0.0931, 0.672], ["O", 0.2657, 0.7068, 0.6035], ["O", 0.2601, 0.6958, 0.881], ["Hf", 0.9595, 0.4601, 0.7341], ["O", 0.2126, 0.4882, 0.8214], ["O", 0.9066, 0.4261, 0.7957], ["Lu", 0.2252, 0.8768, 0.7507], ["O", 0.1302, 0.4631, 0.7017], ["Hf", 0.453, 0.0388, 0.7169], ["O", 0.1318, 0.1334, 0.4673], ["Lu", 0.6713, 0.0337, 0.5383], ["O", 0.8923, 0.316, 0.7022], ["O", 0.1367, 0.6294, 0.4726], ["O", 0.8688, 0.0772, 0.5388], ["O", 0.2988, 0.4519, 0.9672], ["Hf", 0.8736, 0.828, 0.9031], ["O", 0.6814, 0.4351, 0.8653], ["Hf", 0.3941, 0.4723, 0.8121], ["O", 0.9736, 0.7225, 0.5665], ["O", 0.7582, 0.529, 0.6006], ["O", 0.645, 0.3292, 0.658], ["O", 0.5349, 0.5911, 0.8085], ["Lu", 0.725, 0.9502, 0.6461], ["O", 0.4867, 0.3256, 0.5818], ["Hf", 0.1354, 0.6734, 0.8332], ["O", 0.42, 0.8462, 0.7263], ["Lu", 0.2317, 0.2758, 0.7033], ["Lu", 0.6831, 0.3436, 0.587], ["O", 0.2576, 0.8161, 0.4992], ["O", 0.1744, 0.7621, 0.6945], ["O", 0.7589, 0.8964, 0.5795], ["Lu", 0.9474, 0.2512, 0.5194], ["O", 0.7941, 0.8269, 0.4926], ["O", 0.8731, 0.8084, 0.6694], ["O", 0.3, 0.6876, 0.7819], ["Lu", 0.6516, 0.9633, 0.8215], ["O", 0.2609, 0.3459, 0.6359], ["O", 0.2786, 0.0672, 0.7453], ["Lu", 0.4081, 0.785, 0.6548], ["O", 0.0154, 0.0266, 0.8963], ["O", 0.6287, 0.6055, 0.9816], ["O", 0.0441, 0.5437, 0.8743], ["Lu", 0.7525, 0.3048, 0.8105], ["O", 0.8206, 0.1572, 0.7647], ["Hf", 0.9811, 0.1373, 0.7277], ["O", 0.7892, 0.9736, 0.9448], ["O", 0.3361, 0.1124, 0.5723], ["Lu", 0.1911, 0.1235, 0.908], ["O", 0.4068, 0.9812, 0.6539], ["Lu", 0.4638, 0.1601, 0.6224], ["Lu", 0.3686, 0.8577, 0.8967], ["Hf", 0.7265, 0.2223, 0.7045], ["O", 0.6368, 0.1194, 0.9846], ["O", 0.194, 0.4879, 0.5658], ["O", 0.0365, 0.5784, 0.6331], ["O", 0.7715, 0.6817, 0.8914], ["Lu", 0.296, 0.3073, 0.5598], ["O", 0.2974, 0.3003, 0.4906], ["Lu", 0.0555, 0.7785, 0.6313], ["O", 0.6272, 0.0651, 0.6956], ["O", 0.4819, 0.746, 0.9413], ["O", 0.4332, 0.2953, 0.8243], ["O", 0.4788, 0.2638, 0.9494], ["Lu", 0.8581, 0.4922, 0.8919], ["O", 0.977, 0.458, 0.5027], ["Lu", 0.8978, 0.7739, 0.7406], ["O", 0.9896, 0.7911, 0.852], ["Lu", 0.9915, 0.1458, 0.615], ["O", 0.3454, 0.5871, 0.6758], ["O", 0.6037, 0.7919, 0.6495], ["O", 0.3517, 0.0481, 0.8747], ["O", 0.6389, 0.3308, 0.7494], ["O", 0.1289, 0.6146, 0.9854], ["Hf", 0.9099, 0.8819, 0.542], ["O", 0.2749, 0.9601, 0.9519], ["Hf", 0.2316, 0.5977, 0.7306], ["O", 0.0576, 0.6466, 0.7656], ["Hf", 0.0319, 0.9725, 0.8296], ["O", 0.0985, 0.1529, 0.675], ["O", 0.0115, 0.9602, 0.7584], ["O", 0.5065, 0.9623, 0.5037], ["Lu", 0.3428, 0.125, 0.8124], ["O", 0.4337, 0.5501, 0.5075], ["Lu", 0.7323, 0.6432, 0.6583], ["O", 0.1325, 0.1231, 0.9833], ["O", 0.3502, 0.4381, 0.746], ["Hf", 0.2108, 0.5219, 0.632], ["Lu", 0.2363, 0.4959, 0.9052], ["O", 0.5075, 0.0438, 0.7835], ["O", 0.6307, 0.1224, 0.4665], ["Lu", 0.5133, 0.419, 0.703], ["Lu", 0.2804, 0.6412, 0.5349], ["O", 0.4229, 0.2195, 0.6938], ["O", 0.7212, 0.8248, 0.7703], ["O", 0.0328, 0.9438, 0.4948], ["O", 0.4299, 0.4878, 0.8805], ["O", 0.0835, 0.272, 0.7575], ["Lu", 0.5372, 0.3085, 0.8866], ["O", 0.6809, 0.1661, 0.8649], ["O", 0.6318, 0.6443, 0.4705], ["O", 0.5915, 0.5969, 0.707], ["O", 0.8504, 0.5943, 0.7153], ["O", 0.9304, 0.2169, 0.9522], ["Lu", 0.5773, 0.6368, 0.8783], ["Lu", 0.5544, 0.7232, 0.7586], ["O", 0.744, 0.2906, 0.5094], ["O", 0.0547, 0.9525, 0.5909], ["O", 0.1078, 0.1916, 0.5573], ["O", 0.8111, 0.4612, 0.9571], ["Lu", 0.0749, 0.3308, 0.8304], ["Hf", 0.8496, 0.1296, 0.8998], ["O", 0.1363, 0.1279, 0.8307], ["O", 0.1854, 0.8747, 0.8202], ["O", 0.1868, 0.3096, 0.8901]]}, "definitions": "The barrier for holes is the channel's valence edge less the insulator's, and that for electrons is the insulator's conduction edge less the channel's. By our own rule, the glass's valence edge passes over one filled level for every 20 anions, which in oxides usually puts it 0.2 to 0.7 eV under the highest, and with nitrogen can put it further. Its conduction edge passes over up to as many empty levels that are spread over fewer than ten atoms.", "run_times": ["r²SCAN and HSE06 on the channel's crystal in our DFT code (8 atoms): 26 s on 16 vCPUs (Intel Xeon).", "melt, quench and vibrations of the glass with PET-MAD, 6 runs (98 atoms): 1,496 to 2,487 s each on 4 vCPUs (AMD EPYC, Intel Xeon).", "r²SCAN relaxation of the glass in our DFT code, 6 runs (98 atoms): 164 to 827 s each on 16 vCPUs (AMD EPYC, Intel Xeon).", "levels of the glass in our DFT code, once with HSE06 and twice with dielectric-dependent PBE0, 6 runs (98 atoms): 479 to 1,295 s each on 16 vCPUs (AMD EPYC, Intel Xeon).", "melt and quench of the insulator on the channel with PET-MAD, 10 runs (210 atoms): 460 to 1,315 s each on 16 vCPUs (AMD EPYC, Intel Xeon).", "r²SCAN relaxation of the stack in our DFT code, 10 runs (210 atoms): 131 to 316 s each on 16 vCPUs (AMD EPYC, Intel Xeon)."]}